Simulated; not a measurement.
{"step": "CF3CHO* → CF3CO* + H*", "face": "Rh(100)", "about": "Part of a network of reactions for the thermal atomic layer deposition of Rh on itself. The slab was cut from the crystal at rev-vdW-DF2's lattice (a = 3.811 Å), and is 7.6 Å thick, with its lowest 60% of atoms held. In rev-vdW-DF2 its surface energy is 14% above that of the lowest face that was tried, (111). In rev-vdW-DF2's tests of this slab with Cl, CO and an adatom, a finer k-mesh than the energies' moved an energy of adsorption by up to 0.01 eV (0.6%), a wider cell (where the site was the same) by 0.007 eV (0.4%), and more held layers by 0.02 eV (1.1%), where the percentages are of those energies' mean size.", "method": "Plane-wave PAW DFT in our DFT code. rev-vdW-DF2 made the structures and vibrations, from starts that learned potentials proposed, and r²SCAN+rVV10, optB88-vdW and RPBE are single points on those structures. optB88-vdW is close kin to rev-vdW-DF2, so their agreement shows little, and RPBE has no dispersion, so it binds large fragments too weakly. A star marks what is adsorbed. Each fragment is alone in its cell on a clean face, where a film that grows is crowded and rough. Energies are electronic, with no zero-point energy unless they say so. The slab is Rh80, with its lowest 48 atoms held, in a cell of 1.16 nm² by 25 Å, with a dipole correction. Its k-mesh is 2×2 shifted for structures and 3×3 for energies, which are extrapolated from a Gaussian smearing of 0.2 eV. Each energy had a search for lower electronic states. rev-vdW-DF2's also tested for a magnet, and the other methods have spin only where it found one. Wavenumbers are with the slab held still, so by the reduced mass the stretch of a bond to one of its atoms is too low, by up to about half where that atom is much the lighter. Reactants and products are each at their lowest found, and apart, from runs that aren't among those timed here. Free molecules and solids were relaxed in rev-vdW-DF2 too, in cells and meshes of their own, and each method has one cutoff for them and the slab. Atoms count as bonded within 1.22 times the sum of their covalent radii plus 0.1 Å, and hollows of different stacking aren't told apart.", "search": "The learned potential PET-MAD began 18 scans and 40 guesses with the bonds half made, and refined the lowest, which it also tried at 24 other places. Another learned potential climbed from 32 copies of the lowest tops. DFT tried 2 of the lowest paths, and a lower one may exist. Moves between sites and conformers are taken to be faster than the step. One calculator jumped between all these structures, which is the likely cause of any warning on its trajectory's energy.", "known_errors": ["Against 15 barriers of small molecules on Ru, Rh, Ir and NiAl, derived from measurements (three are those of functionals that match molecular beams, one of them RPBE), the mean absolute error was 0.41 eV (46% of the mean size) in rev-vdW-DF2, 0.50 (55%) in r²SCAN+rVV10, 0.35 (39%) in optB88-vdW and 0.16 (18%) in RPBE. On average rev-vdW-DF2 put the 7 from the gas 0.56 eV (77%) too low, the 5 splittings on the surface 0.29 eV (31%) too low and the 3 recombinations 0.28 eV (22%) too high. In rev-vdW-DF2, 29 differences between them of over 0.2 eV (0.87 on average) were 58% off, and 86% had the right sign. So rev-vdW-DF2 missed our pass mark (0.2 eV and 25%, with differences under 50% off and 85% right in sign). RPBE met it. Trends between faces are barely tested. No measured case had a halogen, a precursor or a large ligand, or was on Mo or a silicide.", "A random 162 steps were searched again on PET-MAD alone, about three times as hard and from another seed. In rev-vdW-DF2 its top was over 0.1 eV lower (about 14% of a typical barrier) in 24, and that much higher in 11. Only 10 of the lower ones were converged saddles that lead to the products, and those were at most 0.5 eV lower.", "As a test of the program alone, VASP made r²SCAN+rVV10 single points on the same structures for 1099 steps of smaller fragments without spin. Its barriers differed from our DFT code's by a mean 0.004 eV (0.6% of their mean size), and by at most 0.03."], "outcome": "The top is a saddle that was converged on DFT's forces, with a negative curvature along its mode. DFT relaxations from its two sides gave the structures before and after it. Those could stop at 0.05 eV/Å, so either may be a shelf and no true minimum.", "top_above_the_reactants_eV": {"rev-vdW-DF2": 0.1, "r²SCAN+rVV10": 0.08, "optB88-vdW": 0.14, "RPBE": 0.13, "range": "0.06 eV, 53% of their mean size (0.06 eV without RPBE)"}, "top_above_the_free_molecule_eV": {"rev-vdW-DF2": -1.42, "r²SCAN+rVV10": -1.85, "optB88-vdW": -1.38, "RPBE": -0.28, "range": "1.57 eV, 127% of their mean size (0.47 eV without RPBE)", "signs": "agree"}, "reaction_energy_eV": {"rev-vdW-DF2": -0.66, "r²SCAN+rVV10": -0.72, "optB88-vdW": -0.63, "RPBE": -0.62, "range": "0.10 eV, 15% of their mean size (0.09 eV without RPBE)", "signs": "agree"}, "rates": {"about": "By transition-state theory, at kT/h over the highest in free energy of the top and the two sides, with no tunnelling, diffusion or count of equivalent paths. Where two fragments meet, a constant is per site, and is to be multiplied by both coverages. The adsorbate's atoms vibrate harmonically on a rigid slab, with imaginary modes and those under 50 cm⁻¹ raised to that, which understates the entropy of what is loosely bound.", "°C": [200, 300, 400], "forward": {"rev-vdW-DF2_zero_point_change_to_the_top_eV": -0.11, "rev-vdW-DF2_prefactor_over_the_top_at_300_°C_per_s": "6.3e+12", "log10_rate_constant_per_s": {"rev-vdW-DF2": [12.8, 12.9, 12.9], "r²SCAN+rVV10": [13.0, 13.0, 13.1], "optB88-vdW": [12.4, 12.5, 12.6], "RPBE": [12.5, 12.6, 12.7], "range": [0.6, 0.5, 0.5], "range_without_RPBE": [0.6, 0.5, 0.5]}}, "backward": {"rev-vdW-DF2_zero_point_change_to_the_top_eV": 0.0, "rev-vdW-DF2_prefactor_over_the_top_at_300_°C_per_s": "4.6e+12", "log10_rate_constant_per_s": {"rev-vdW-DF2": [4.6, 6.0, 7.0], "r²SCAN+rVV10": [4.1, 5.6, 6.7], "optB88-vdW": [4.5, 5.9, 7.0], "RPBE": [4.6, 6.1, 7.1], "range": [0.5, 0.5, 0.4], "range_without_RPBE": [0.5, 0.4, 0.3]}}, "from_the_gas": {"about": "Of an ideal gas that is trapped at every collision, and then either leaves or takes this step, on 15 sites a nm².", "collisions_per_site_and_s_at_10_Pa": [8200.0, 7400.0, 6800.0], "log10_chance_per_collision": {"rev-vdW-DF2": [0.0, 0.0, 0.0], "r²SCAN+rVV10": [0.0, 0.0, 0.0], "optB88-vdW": [0.0, 0.0, 0.0], "RPBE": [-1.6, -2.2, -2.6], "range": [1.6, 2.2, 2.6], "range_without_RPBE": [0.0, 0.0, 0.0]}}}, "in_rev-vdW-DF2": {"apart": {"CF3CHO*": "O to 2 Rh; C to 2 Rh; H to 1 Rh", "H*": "H to 2 Rh", "CF3CO*": "O to 2 Rh; C to 2 Rh"}, "along_the_path": {"before": {"eV_against_the_top_on_the_structures_mesh": -0.09, "parting_C2–H3_Å": 1.18, "bonded": "O to 2 Rh; C to 2 Rh; H to 1 Rh"}, "top": {"eV_against_the_top_on_the_structures_mesh": 0.0, "parting_C2–H3_Å": 1.47, "bonded": "O to 2 Rh; C to 2 Rh; H to 1 Rh"}, "after": {"eV_against_the_top_on_the_structures_mesh": -0.76, "parting_C2–H3_Å": 2.87, "bonded": "O to 2 Rh; C to 2 Rh; H to 2 Rh"}}, "at_the_top": {"bonds_to_the_slab_Å": {"O1–Rh(s)": [2.13, 2.13], "C2–Rh(s)": [2.08, 2.15], "H3–Rh(s)": [1.64]}, "own_bonds_Å": {"O1–C2": 1.37, "C2–C4": 1.55, "C4–F5": 1.35, "C4–F6": 1.35, "C4–F7": 1.35}, "bader_charge_e": -0.66, "bader_charges_e": {"O1": -0.95, "C2": 0.39, "H3": 0.01, "C4": 1.76, "F5": -0.64, "F6": -0.63, "F7": -0.62}, "work_function_eV": {"clean": 5.37, "with_it": 5.65}, "d_band_centre_of_the_bonded_atoms_when_clean_eV": -1.69, "largest_move_of_a_slab_atom_Å": 0.13, "wavenumbers_cm-1": "605i 48 64 70 166 214 242 316 374 455 474 538 600 678 702 854 1003 1082 1105 1146 1855", "structure_Å": "O1 0.00 0.00 1.55; C2 0.04 1.37 1.54; H3 -1.33 1.85 1.73; C4 0.48 1.88 2.93; F5 0.48 3.23 2.98; F6 1.72 1.44 3.24; F7 -0.36 1.44 3.90; Rh(s) -1.38 -0.61 0.05; Rh(s) 1.40 -0.60 0.06; Rh(s) -1.38 2.15 0.12; Rh(s) 1.32 2.10 0.06"}}, "notes": ["No barrier was sought between the gas and its adsorbed state."], "run_times": ["a search for a fragment's poses with the learned potential PET-MAD (87 atoms): 610 s on 16 vCPUs (AMD EPYC).", "a search for a step's saddles with the learned potential PET-MAD (87 atoms): 1,169 s on 16 vCPUs (AMD EPYC).", "rev-vdW-DF2 search for a saddle and its ends in our DFT code, with the learned potential PET-MAD choosing the steps (87 atoms): 880 s on 16 vCPUs (AMD EPYC).", "rev-vdW-DF2 relaxation of a slab in our DFT code (80 atoms): 67 s on 16 vCPUs (Intel Xeon).", "rev-vdW-DF2 single point on a slab in our DFT code, with a search for lower electronic states, 3 runs (80 to 87 atoms): 36 to 1,111 s each on 16 vCPUs (AMD EPYC, Intel Xeon).", "r²SCAN+rVV10 single point on a slab in our DFT code, with a search for lower electronic states, 2 runs (80 to 87 atoms): 157 to 164 s each on 16 vCPUs (AMD EPYC).", "optB88-vdW single point on a slab in our DFT code, with a search for lower electronic states, 2 runs (80 to 87 atoms): 129 to 221 s each on 16 vCPUs (Intel Xeon).", "RPBE single point on a slab in our DFT code, with a search for lower electronic states, 2 runs (80 to 87 atoms): 54 to 153 s each on 16 vCPUs (AMD EPYC, Intel Xeon).", "searches for saddles and their ends with a learned potential, and not DFT (87 atoms): 19 s on one shared H100.", "rev-vdW-DF2 force constants of an adsorbate by finite differences in our DFT code, 2 runs (87 atoms): 430 to 443 s each on 16 vCPUs (AMD EPYC)."]}